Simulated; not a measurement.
{"formula": "CaTcO3", "space_group": "Pnma", "property": "electronic permittivity and Born charges", "method": {"name": "HSE06 perturbation theory, with the ions held, on the structure from r²SCAN, in its magnetic order", "program": "dft", "known_error": "In our tests of HSE06 on 15 magnetic insulators, beside four in which it gave no value or didn't finish, the electronic permittivity was typically 6% from the measured one, and no crystal's mean error was much over 10%, except in two compounds of Eu, whose values were 20 and 51% too high, but no tested crystal had a moment on a 4d or 5d metal."}, "notes": ["The indices and the reflectance, at normal incidence, hold well below the gap and above the vibrations, and the polarisability is by Clausius and Mossotti's relation. A single permittivity is a mean over directions, and the single index and the reflectance follow from the mean electronic permittivity. The principal indices are listed lowest first, and the birefringence is their spread.", "Tensors have x along a and y in the plane of a and b, and a Born tensor is that of the atom at its site's listed position, with a row for each direction of the field. An element's sites are numbered in the structure's order.", "The structure's stability wasn't tested in HSE06.", "The remaining notes are on the crystal's structure and ground state.", "r²SCAN can choose the wrong magnetic order, or give one to a crystal that really has none."], "caution": "Some of these results are doubtful; see the notes after them.", "values": {"electronic_permittivity": 5.97, "refractive_index": 2.44, "principal_refractive_indices": [2.429, 2.43, 2.471], "birefringence": 0.041, "reflectance_below_the_gap": 0.176, "electronic_polarisability_Å3_per_formula_unit": 8.62, "electronic_permittivity_tensor": [[6.1, 0, 0], [0, 5.9, 0], [0, 0, 5.9]], "born_charges_e": [{"site": "Ca", "mean": 2.48, "tensor": [[2.48, 0, 0.22], [0, 2.45, 0], [0.12, 0, 2.5]]}, {"site": "Tc", "mean": 5.81, "tensor": [[5.92, -0.03, -0.46], [-0.22, 5.8, -0.68], [0.6, 0.74, 5.71]]}, {"site": "O1", "mean": -2.76, "tensor": [[-1.46, 0, -0.14], [0, -5.09, 0], [0.01, 0, -1.73]]}, {"site": "O2", "mean": -2.76, "tensor": [[-3.47, 0.11, 1.74], [0.1, -1.58, 0.03], [1.75, 0.01, -3.24]]}]}, "structure": {"cell": {"a": 5.559, "b": 7.723, "c": 5.397}, "sites": [["Ca", "4c", 0.0539, 0.25, 0.4869], ["Tc", "4a", 0, 0, 0], ["O", "4c", 0.4728, 0.25, 0.5925], ["O", "8d", 0.2041, 0.5476, 0.7007]], "relaxed_in": "r²SCAN", "starting_structure": "a measured one from the Crystallography Open Database"}, "ground_state": {"method": "r²SCAN", "program": "dft", "energy_above_hull_meV_per_atom": 0, "magnetic_order": "antiferromagnetic"}, "notes_on_the_results": {"notes": ["Where the gap without exact exchange is narrow or closed, as it is here, HSE06's electronic permittivity can be far off.", "The remaining notes are on the crystal's structure and ground state.", "Without a U, the gap in r²SCAN of a compound with moments on an open d shell can be several times too narrow."]}, "run_times": {"this_property": ["HSE06 single point (20 atoms, 36 k-points, spin-polarised): 37 s on 16 vCPUs (AMD EPYC).", "HSE06 DFPT permittivity and Born charges with their ground state (20 atoms, 36 k-points, further k-points of its own for the field's response, spin-polarised): 9.5 min on 32 vCPUs (Intel Xeon).", "Together these used 5.2 vCPU-hours."]}}